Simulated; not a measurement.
{"formula": "KGe2V3O9", "space_group": "P6_3/mmc", "property": "relaxed structure and formation energy", "method": {"name": "r²SCAN+U (U = 1 eV on V)", "program": "dft", "known_error": "On oxides and halides with a U in our tests, it missed measured formation enthalpies by 0.03 eV per atom and volumes by 1% on average. Its competing phases and elements may have used any of our builds. Put on one zero, their energies agreed within 0.13 meV per atom in nine of ten, but about one magnetic run in fifty ended in another state."}, "notes": ["A learned potential took the relaxation's first steps, and DFT finished it. No distortion of lower symmetry was looked for, except any that an order of spins or orbitals brings, so the crystal may be unstable against one.", "The hull is built from a list of measured and predicted phases of these elements, in the same method. Most of those were relaxed by a learned potential and then loosely by DFT, which in a few left the potential's cell as it was.", "The energies of the metals with a U, and of O₂, F₂ and Cl₂, each have a shift that is fitted to measured formation enthalpies.", "A label such as O1 counts that element's sites, in the structure's order.", "Our list of phases has no other structure of this formula, so none was compared.", "Its gap is called direct or indirect in the zone of the magnetic cell, which is twice as large as the crystal's primitive cell and folds its bands.", "In our tests on oxides, the gap in r²SCAN with a U missed measured ones by 0.5 eV on average, and was about as often too wide as too narrow.", "r²SCAN+U can choose the wrong magnetic order, or give one to a crystal that really has none."], "caution": "Some of these results are doubtful; see the notes after them.", "structure": {"cell": {"a": 5.883, "c": 13.661}, "sites": [["K", "2c", "1/3", "2/3", 0.25], ["Ge", "4e", 0, 0, 0.1225], ["V", "6g", 0.5, 0, 0], ["O", "2b", 0, 0, 0.25], ["O", "4f", "1/3", "2/3", 0.5683], ["O", "12k", 0.1656, 0.3312, 0.0855]], "relaxed_in": "r²SCAN+U (U = 1 eV on V)", "before_relaxation": {"source": "a calculated one from the Materials Project", "space_group": "P6_3/mmc", "cell": {"a": 5.987, "c": 13.811}, "sites": [["K", "2c", "1/3", "2/3", 0.25], ["Ge", "4e", 0, 0, 0.1225], ["V", "6g", 0.5, 0, 0], ["O", "2b", 0, 0, 0.25], ["O", "4f", "1/3", "2/3", 0.5681], ["O", "12k", 0.1652, 0.3304, 0.086]]}}, "values": {"formation_energy_eV_per_atom": -2.279, "energy_above_hull_meV_per_atom": 0, "band_gap_eV": 1.43, "gap_is_direct": false, "least_direct_gap_eV": 1.45, "density_g_per_cm3": 3.9, "volume_Å3_per_atom": 13.65, "magnetic_order": "antiferromagnetic", "kind_of_order_is_decided_in_this_method": true, "net_moment_μB_per_formula_unit": 0.0, "dimensions_of_bonding": 3, "is_polar": false, "nearest_neighbours_Å": {"Ge–O": 1.74, "V–O": 1.94, "K–O": 2.82}, "neighbours": {"K": "9 O (6 at 2.82 and 3 at 3.40 Å)", "Ge": "4 O (1 at 1.74 and 3 at 1.76 Å) [GeO₄ tetrahedron]", "V": "6 O (2 at 1.94 and 4 at 2.07 Å) [VO₆ octahedron, angles 85 to 95°]", "O1": "2 Ge at 1.74 Å (180° apart) and 3 K at 3.40 Å", "O2": "3 V at 1.94 Å", "O3": "1 Ge at 1.76 Å, 2 V at 2.07 Å and 1 K at 2.82 Å"}, "shortest_distances_of_other_pairs_Å": {"V–V": 2.94, "Ge–Ge": 3.35, "Ge–V": 3.38, "K–V": 3.81, "K–Ge": 3.82}, "lowest_mixture_of_other_formulas": [{"formula": "V2O3", "space_group": "C2/c", "share_of_atoms": 0.5, "formation_energy_eV_per_atom": -2.517, "structure_is_from": "the Materials Project"}, {"formula": "K2Ge4O9", "space_group": "P-3c1", "share_of_atoms": 0.5, "formation_energy_eV_per_atom": -2.018}], "energy_above_that_mixture_meV_per_atom": -12}, "notes_on_the_results": {"notes": ["Through its 4 O, Ge shares corners with 1 Ge (Ge–O–Ge 180°) and 6 V. Through its 6 O, V shares edges with 4 V, and corners with 4 Ge. That count leaves out K.", "The formation energy is relative to bcc K, diamond Ge, V's fitted energy and O₂'s fitted energy.", "The relaxed crystal is itself among the listed phases, one from the Materials Project, and the Materials Project or the COD lists a sample in its space group.", "In its magnetic order, a distortion shifts atoms by up to 0.05 Å, which is averaged out in the structure that is given.", "Occupations of the d shells' natural orbitals, out of 1 for each spin, with U = 1 eV on V: V, majority 0.98, 0.96, 0.28, 0.21, 0.17 and minority 0.24, 0.18, 0.11, 0.08, 0.06.", "The electrons with a U may settle in several states, and this is the lowest that a search found in this cell."]}, "run_times": {"relaxation_and_ground_state": ["The learned potential PET-OMat, first guess at the structure, which DFT may not use (30 atoms): 7 s on 4 vCPUs (AMD EPYC).", "r²SCAN+U single point, 20 runs: from 10 s (30 atoms, 32 k-points, light settings) to 98 s (60 atoms, 16 k-points, spin-polarised, light settings) on 4 vCPUs, summing to 15 min.", "r²SCAN+U single point, 2 runs (60 atoms, spin-polarised): 12 s (8 k-points, light settings) and 1.9 min (72 k-points) on 16 vCPUs (AMD EPYC).", "r²SCAN+U search for the lowest filling of the orbitals, 3 runs (spin-polarised, light settings): from 1.9 min (60 atoms, 4 k-points) to 4.2 min (30 atoms, 12 k-points) on 4 vCPUs (Intel Xeon), summing to 8.4 min.", "r²SCAN+U relaxation, 2 runs (30 atoms, spin-polarised): 38 s (32 k-points, 6 steps) and 94 s (24 k-points, 7 steps) on 4 vCPUs (Intel Xeon 6975P-C).", "r²SCAN+U relaxation (60 atoms, 12 k-points, spin-polarised, 6 steps): 7 s on one H100 GPU.", "r²SCAN+U relaxation, 2 runs (30 atoms, 32 k-points, spin-polarised, 5 steps): 25 to 30 s each on 16 vCPUs (AMD EPYC).", "r²SCAN+U single point with band energies, 2 runs (60 atoms, 72 k-points, spin-polarised): 7 s (bands at 23 k-points) and 8 s (bands at 39 k-points) on one H100 GPU.", "Together these used 2.5 vCPU-hours and 23 s of an H100."]}}